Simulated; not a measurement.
{"formula": "SrAgSF", "space_group": "P4/nmm", "property": "infrared spectrum", "method": {"name": "r²SCAN, from the harmonic vibrations at Γ and the Born charges", "program": "dft", "known_error": "In our tests of r²SCAN on 200 measured infrared and Raman lines of 41 crystals, half of the frequencies were within 1.6% and nine in ten within 7%, soft ones worst, but no intensity was compared with a measurement."}, "notes": ["By symmetry, the optical modes are 2A1g + 2B1g + 4Eg, seen in Raman spectra alone; and 3A2u + 3Eu, seen in infrared spectra alone.", "The lines are at their harmonic, transverse frequencies. Stability away from Γ wasn't calculated. Only some are described one by one, mostly the strongest. Intensities are areas, averaged over directions and for a mole of the formula as it's written. A relative one has the largest as 100. Brackets give the direction of the field that is absorbed. Only the main shares of the kinetic energy are given. A line with no motion named may still stretch bonds.", "The remaining notes are on the crystal's structure and ground state.", "r²SCAN puts Cu's and Ag's filled d levels too high, so such a compound's gap is typically 0.6 to 1.1 eV too narrow, and can close."], "values": {"infrared_active_lines": 6, "strongest_line_cm-1": 126, "its_intensity_km_per_mol": 424, "total_intensity_km_per_mol": 1158, "highest_polar_longitudinal_frequency_cm-1": 380, "lines": [{"frequency_cm-1": 32, "symmetry": "Eu (⊥ c)", "relative_intensity": 8, "raman_active": false, "kinetic_energy": "Ag 56%, Sr 30%"}, {"frequency_cm-1": 96, "symmetry": "A2u (∥ c)", "relative_intensity": 3, "raman_active": false, "kinetic_energy": "Sr 49%, Ag 43%"}, {"frequency_cm-1": 126, "symmetry": "Eu (⊥ c)", "relative_intensity": 100, "raman_active": false, "kinetic_energy": "S 79%, Sr 19%"}, {"frequency_cm-1": 179, "symmetry": "A2u (∥ c)", "relative_intensity": 62, "raman_active": false, "kinetic_energy": "S 67%"}, {"frequency_cm-1": 232, "symmetry": "Eu (⊥ c)", "relative_intensity": 64, "raman_active": false, "kinetic_energy": "F 83%, Sr 16%", "motion": "stretches Sr–F"}, {"frequency_cm-1": 317, "symmetry": "A2u (∥ c)", "relative_intensity": 37, "raman_active": false, "kinetic_energy": "F 73%, S 18%", "motion": "stretches Sr–F"}], "all_absorbing_lines_cm-1": [32, 96, 126, 179, 232, 317], "their_relative_intensities": [8, 3, 100, 62, 64, 37]}, "structure": {"origin_choice": 2, "cell": {"a": 4.065, "c": 9.12}, "sites": [["Ag", "2a", 0.75, 0.25, 0], ["Sr", "2c", 0.25, 0.25, 0.345], ["S", "2c", 0.25, 0.25, 0.8066], ["F", "2b", 0.75, 0.25, 0.5]], "relaxed_in": "r²SCAN", "starting_structure": "a calculated one from the Materials Project"}, "ground_state": {"method": "r²SCAN", "program": "dft", "energy_above_hull_meV_per_atom": 0, "magnetic_order": "none"}, "notes_on_the_results": {"notes": ["The Born charges, as means over directions and each element's atoms, are 0.97 for Ag, 2.80 for Sr, −2.14 for S and −1.63 for F."]}, "run_times": {"this_property": ["r²SCAN DFPT Γ-point phonons, permittivity and Born charges with their ground state (8 atoms, 100 k-points, 400-point k-mesh for the field's response in a reduced basis): 87 s on 16 vCPUs (AMD EPYC)."]}}